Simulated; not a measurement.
{"formula": "Cu2ZnSnSe4", "space_group": "I-42m", "property": "Bader charges", "method": {"name": "r²SCAN, with Bader's analysis of the density", "program": "our DFT code", "known_error": "In our tests on over 100 crystals, our DFT code's and VASP's mean charges of an element differed by 0.01 e in the median, and by about 0.3 e at most, in perchlorates, where our DFT code's match a calculation with all the electrons."}, "notes": ["A Bader charge is not an oxidation state: in a salt it's usually smaller, and in an alloy it also counts how the atoms share the space.", "Our own script averages the atoms' charges, and gives any maximum of the density on a bond between two like atoms of a non-metal or metalloid to those atoms.", "Electrons between the atoms, as in an electride, count as an atom's unless the density has a maximum there.", "The values leave out spin–orbit coupling.", "The remaining notes are on the crystal's structure and ground state.", "r²SCAN puts Cu's and Ag's filled d levels too high, so such a compound's gap is typically 0.6 to 1.1 eV too narrow, and can close."], "structure": {"cell": {"a": 5.689, "c": 11.422}, "sites": [["Cu", "4d", 0, 0.5, 0.25], ["Zn", "2a", 0, 0, 0], ["Sn", "2b", 0, 0, 0.5], ["Se", "8i", 0.2411, 0.2411, 0.1342]], "relaxed_in": "r²SCAN", "starting_structure": "a calculated one from the Materials Project"}, "values": {"mean_charges_e": {"Cu": 0.42, "Zn": 0.81, "Sn": 1.22, "Se": -0.72}, "mean_basin_volumes_Å3": {"Cu": 15.3, "Zn": 15.0, "Sn": 21.9, "Se": 29.3}}, "ground_state": {"method": "r²SCAN", "program": "our DFT code", "energy_above_hull_meV_per_atom": 9, "magnetic_order": "none"}, "run_times": {"this_property": ["Our DFT code, r²SCAN single point with Bader charges (8 atoms, 432 k-points): 15 s on 4 vCPUs (AMD EPYC)."]}}